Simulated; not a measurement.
{"property": "capture of carriers at a defect's level", "host": "hafnon, HfSiO₄", "formula": "HfSiO4", "space_group": "I4_1/amd", "defect": "La on a site of Hf", "symbol": "La_Hf", "level": "(0/-1)", "series": ["Capture at the levels of La_Hf in hafnon, HfSiO₄", "Capture at the (0/-1) level of La_Hf in hafnon, HfSiO₄, alone and with a neighbouring defect", "Capture at the (0/-1) level of defects on a site of Hf in hafnon, HfSiO₄", "Capture at the (0/-1) level of La on a cation's site, in several hosts"], "method": "Every value is calculated by DFT, and not measured, in our plane-wave PAW DFT code. Each is under its method's name: the screened hybrid HSE06; DD-r²SCAN, which is r²SCAN with a share of 1/ε∞ = 0.269 of unscreened exact exchange; the middle-range hybrid HISS; or plain r²SCAN, whose gap is too narrow. The cell has 180 sites, on r²SCAN's lattice, with one mean-value k-point and smooth cutoffs centred on 510 eV (HSE06 and HISS) and 540 eV (DD-r²SCAN and r²SCAN). Each charge's start came from a search of many sites, shapes and spins in r²SCAN and HSE06, on an earlier build. HSE06 relaxed those starts. To find two states that a downhill path joins, one charge's structure is then given the other charge and relaxed. Each method relaxed both states at those spins, and followed each along the line through the minima, with closed shells kept unpolarised. Lower electronic states were searched for at both minima's structures, and not at the other points. The points take a looser SCF tolerance than the default, which moved a test's energy by under 0.2 meV. Where the carrier leaves its orbital on the defect, the difference of the two curves is extended as a straight line. Levels have Kumagai and Oba's correction (Phys. Rev. B 89, 195205), and count from that method's own band edges. The ions beyond the cell are added, as a second vibration that a point charge displaces, to the relaxation energies, Huang–Rhys factors, light, barriers and cross-sections. Cross-sections follow Alkauskas, Yan and Van de Walle (Phys. Rev. B 90, 075202), on each method's anharmonic curves. All take HSE06's electron–phonon coupling with the bands within 26 meV of the edge, uncorrected for the cell's charge, and a point charge's Sommerfeld factor at HSE06's harmonic mean mass. That analysis is by our own code. There is no spin–orbit coupling, dispersion term, vibrational entropy or narrowing of the gap by vibrations.", "lab_check": {"result": "This kind missed most of the marks that were set before it was compared with measurements. Only its levels passed. The figures are HSE06's, mostly for Si, Ge and GaN, and no gate oxide or silicon nitride was checked.", "levels": "Passed in HSE06 and DD-r²SCAN, and missed in the other two. 55 of 57 were found, and missed by 0.13 eV on average (10% of the gap), and by up to 0.67. DD-r²SCAN's missed by 0.13, HISS's by 0.18 and r²SCAN's by 0.28. Differences within a host missed by 0.14 eV, which is 90% of their mean size, though those over 0.2 eV had the right sign in 93% of pairs. The only three in oxides (Ga₂O₃ and ZnO) were all about 0.4 eV too shallow (34 to 71% of their depth). HSE06's gaps of GaN and AlN are 8% too narrow, and the other hybrids' 5 to 16% too wide. Oxides' gaps may be further off.", "relaxation_energies": "Missed. 20 were too large by 0.17 eV on average (53% of the measured mean), as an offset and not a factor, and the other hybrids' were larger still. In GaN about 0.07 eV of that comes from how the measured ones are defined. Changes within a host were good to 28%, and those over 0.1 eV had the right sign in 96% of pairs. Ten phonon energies were 37% too low, largely as they leave out the ions beyond the cell.", "light": "Missed. All 16 energies were too low, by 0.45 eV on average (17%; DD-r²SCAN's missed by 12% and HISS's by 11%) and by up to 1.3 in ZnO, though changes over 0.2 eV within a host all had the right sign. Ten widths in GaN were within 11% on average, but their order was unreliable.", "cross_sections": "Missed badly. 30 of 44 got a value. The 16 that release under three times their relaxation energy were off by a median factor of 10, and by up to 10⁵. The other 14 were off by a median factor of about 6,000, and by up to 10¹⁰ or more, nearly all too low, as were all 7 at attractive centres.", "barriers": "Missed. The cross-sections' own had a value for only 11, which missed by 0.02 eV on average, or as much as their size. Of the 16 classical barriers on the curves, 8 were under 0.1 eV, and the rest were 0.12 to 2.3 eV. So a high barrier or a small cross-section here doesn't show that the real capture is slow."}, "known_error": "A random sample, of 69 levels of 25 defects, was repeated in HSE06 in a cell about twice as large, at one k-point. In gaps over 2 eV the levels moved by 0.3% of the gap on average, the relaxation energies by 1.5% of their mean and the barriers by 5% of theirs. In narrower gaps those were 1.3%, 7% and 27%, the last mostly in a few cases. Cross-sections typically moved under twofold, but at worst by over 10⁵ (in Ge). By the later, fuller set of those repeats, about one in nine distances between the minima, and one in seven Huang–Rhys factors, moved by 10% or more. Searching 26 crossings in all coordinates changed their barriers by about 20% of their mean, and lowered 5 by over 0.1 eV. In a small cell, VASP's HSE06 repeated 172 sums of the two relaxation energies to 0.3% of their mean in the wider gaps, and to 0.5% in the narrower. In one more it ended in another electronic state, and was 55% higher. A barrier that rests on an extended curve is rough. Searching 61 defects again, with three times the random moves, found a lower state at 7 of their 183 stable charges (4%).", "definitions": "Q is the mass-weighted distance along the straight line from the higher charge's minimum (x = 0) to the lower's (x = 1). A charge's relaxation energy is its energy at the other's structure above its own minimum. Its phonon energy is from the cell's curvature along Q about that minimum, and its Huang–Rhys factor counts the phonons in its relaxation. A barrier on the curves is the least classical energy at which the two states meet, with the carrier at its band's edge. Tunnelling or a crossing off the line can make a real activation energy far lower, and a repulsive centre's field adds to it. Marcus's is (released − λ)²/4λ, for the mean relaxation energy λ, where the two are within twofold. A capture is inverted if it releases more than the final charge's relaxation energy. Light's energies are vertical ones, between the level and that band's edge. They're given where they lie in the gap and both charges keep the carrier on the defect, and don't show that it glows. A width is at half height, for a Gaussian. It takes one vibration along the line for all those in the cell, and so is narrower than they would give wherever soft and stiff ones both take part. A cross-section is for direct capture by many phonons alone, into one final structure, and is the coefficient over √(3kT/m), with the density-of-states mass. It leaves out capture through excited or hydrogen-like states, other vibrations, Auger capture and light, so a real one can be far larger. The carrier is taken to be in its band, though many oxides trap holes by themselves. A host's atom between the sites, with an empty site beside it, has sometimes just swung aside by about 1 Å, with its bonds whole. A small v is a vacancy.", "notes_with_values_in_HSE06_unless_they_name_another_method": ["Some of these results are doubtful; see the notes after them."], "band_gap_eV": {"HSE06": 7.24, "DD-r²SCAN": 8.59, "HISS": 8.21, "r²SCAN": 5.99}, "level_above_valence_band_eV": {"HSE06": 0.53, "DD-r²SCAN": 1.21, "HISS": 0.96, "r²SCAN": 0.12}, "distance_between_the_minima_u½Å": {"HSE06": 3.78, "DD-r²SCAN": 3.82, "HISS": 3.86, "r²SCAN": 0.54}, "longest_move_of_an_atom_Å": {"HSE06": 0.45, "DD-r²SCAN": 0.41, "HISS": 0.41, "r²SCAN": 0.01}, "part_of_each_relaxation_energy_from_ions_beyond_the_cell_eV": 0.31, "states": [{"charge": 0, "net_spin_μB": 1, "structure_in_HSE06": "One La lies on an 8-fold site of Hf, with 8 O at 2.30 to 2.48 Å.", "relaxation_is_a_rough_one_from_an_extended_curve_in": "HSE06 and r²SCAN", "relaxation_energy_eV": {"HSE06": 1.16, "r²SCAN": 0.35}, "phonon_energy_meV": {"HSE06": 26, "DD-r²SCAN": 28, "HISS": 28, "r²SCAN": 33}, "Huang_Rhys_factor": {"HSE06": 36.0, "DD-r²SCAN": 26.0, "HISS": 29.0, "r²SCAN": 4.5}}, {"charge": -1, "net_spin_μB": 0, "structure_in_HSE06": "One La lies on an 8-fold site of Hf, with 8 O at 2.31 to 2.46 Å.", "relaxation_energy_eV": {"HSE06": 1.71, "DD-r²SCAN": 1.79, "HISS": 1.84, "r²SCAN": 0.36}, "phonon_energy_meV": {"HSE06": 30, "DD-r²SCAN": 31, "HISS": 31, "r²SCAN": 41}, "Huang_Rhys_factor": {"HSE06": 50.0, "DD-r²SCAN": 51.0, "HISS": 53.0, "r²SCAN": 4.7}}], "electron_capture": {"reaction": "La_Hf(0) + e⁻ → La_Hf(-1)", "centre": "neutral", "energy_released_eV": {"HSE06": 6.71, "DD-r²SCAN": 7.38, "HISS": 7.25, "r²SCAN": 5.87}, "barrier_rests_on_an_extended_curve_in": "DD-r²SCAN, HISS and r²SCAN", "barrier_on_the_curves_eV": {"HSE06": "over 2.5", "DD-r²SCAN": "over 2.5", "HISS": "over 2.5", "r²SCAN": "over 2.5"}, "emitted_light_eV": {"HSE06": 5.0, "DD-r²SCAN": 5.59, "HISS": 5.41, "r²SCAN": 5.51}, "its_width_at_0_K_eV": {"HSE06": 0.65, "DD-r²SCAN": 0.64, "HISS": 0.65, "r²SCAN": 0.42}, "absorbed_light_that_frees_the_carrier_eV": {"DD-r²SCAN": 8.32}, "doubts_on_the_cross_section": "In HSE06 the capture releases over three times its relaxation energy, where one vibration gives far too little, and other routes usually take over.", "direct_multiphonon_cross_section_at_300_K_cm²": {"HSE06": "under 1e-24", "DD-r²SCAN": "under 1e-24", "HISS": "under 1e-24"}, "in_HSE06": {"coupling_eV_per_u½Å": 0.043, "coupling_taken_at": "La_Hf(0)", "Sommerfeld_factor_at_300_K": 1.0}}, "hole_capture": {"reaction": "La_Hf(-1) + h⁺ → La_Hf(0)", "centre": "attractive", "energy_released_eV": {"HSE06": 0.53, "DD-r²SCAN": 1.21, "HISS": 0.96, "r²SCAN": 0.12}, "barrier_rests_on_an_extended_curve_in": "HSE06, DD-r²SCAN, HISS and r²SCAN", "barrier_on_the_curves_eV": {"DD-r²SCAN": 0.01, "HISS": 0.06, "r²SCAN": 0.04}, "emitted_light_eV": {"DD-r²SCAN": 0.26}, "absorbed_light_that_frees_the_carrier_eV": {"HSE06": 2.24, "DD-r²SCAN": 3.0, "HISS": 2.8, "r²SCAN": 0.49}, "doubts_on_the_cross_section": "An attractive centre often captures much faster through its hydrogen-like states. A value over 1.2e-14 cm² passes what s-wave scattering allows at 300 K, so it only shows that the capture is very fast.", "direct_multiphonon_cross_section_at_300_K_cm²": {"HSE06": 5.5e-15, "DD-r²SCAN": 1.1e-13, "HISS": 1.8e-14}, "its_range_among_the_hybrids_in_decades": 1.3, "in_HSE06": {"coupling_eV_per_u½Å": 0.012, "coupling_taken_at": "La_Hf(0)", "Sommerfeld_factor_at_300_K": 21.0, "coefficient_at_300_K_cm³_per_s": 3.4e-08, "cross_section_cm²": {"150 K": 3.1e-15, "450 K": 7.2e-15}, "its_activation_energy_near_300_K_eV": 0.02}}, "agreement_between_methods": {"the_level_lies": {"in the gap's lower half": "HSE06, DD-r²SCAN, HISS and r²SCAN"}, "the_lower_barrier_on_the_curves_is": {"the hole's": "HSE06, DD-r²SCAN, HISS and r²SCAN"}, "the_electron's_capture_is": {"inverted": "HSE06, DD-r²SCAN, HISS and r²SCAN"}}, "atoms_in_HSE06": {"orbital_that_takes_the_carrier": "By Löwdin's projections at x = 0.5 and one k-point, which can make like atoms differ, it has 39% on O9 (mostly p), 21% on O12 (mostly p) and 13% on O6 (mostly p), and 28% on the half of the atoms that is furthest from the defect.", "bonds_and_near_distances_that_change_most_Å_from_0_to_-1": ["Hf1–O9 2.913 → 2.378", "O9–O12 2.26 → 2.75", "O6–La1 2.447 → 2.313", "O10–Hf1 2.180 → 2.270", "Hf1–O11 2.186 → 2.272", "O12–Hf3 2.186 → 2.106", "Hf2–O13 2.179 → 2.249"], "columns": "atom | place at x = 0, in Å from the defect's middle | move to x = 1, in Å | moments at x = 0 and 1, in μB | Bader charges likewise", "nearest_atoms": ["La1 | 0.00 0.00 0.00 | 0.05 0.00 -0.02 | 0.01 0.00 | 2.27 2.26", "O1 | 0.05 -2.27 -0.39 | 0.00 -0.01 0.00 | 0.00 0.00 | -1.55 -1.55", "O2 | 0.04 2.27 -0.39 | 0.00 0.01 0.01 | 0.00 0.00 | -1.55 -1.55", "O3 | 2.29 0.01 0.36 | 0.04 0.00 -0.01 | 0.00 0.00 | -1.54 -1.55", "O4 | 0.02 1.29 2.08 | 0.03 0.01 0.00 | 0.00 0.00 | -1.55 -1.55", "O5 | 0.02 -1.28 2.08 | 0.03 -0.01 0.00 | 0.00 0.00 | -1.55 -1.55", "O6 | -2.43 0.03 0.30 | 0.19 -0.04 0.05 | 0.08 0.00 | -1.51 -1.55", "O7 | -1.22 0.00 -2.13 | -0.02 0.00 0.02 | 0.00 0.00 | -1.54 -1.55", "O8 | 1.34 0.01 -2.08 | 0.00 -0.01 -0.03 | 0.00 0.00 | -1.55 -1.55", "Hf1 | -3.21 -0.01 -1.67 | -0.06 0.00 0.14 | 0.00 0.00 | 2.84 2.85", "O9 | -4.77 -0.25 0.78 | 0.18 0.25 -0.33 | 0.52 0.00 | -1.15 -1.54", "O10 | -3.28 -1.22 -3.48 | -0.01 0.00 0.04 | 0.00 0.00 | -1.54 -1.54", "O11 | -3.28 1.22 -3.48 | -0.01 0.00 0.04 | 0.00 0.00 | -1.54 -1.54", "Hf2 | -6.68 0.03 -0.04 | 0.09 -0.02 0.02 | 0.00 0.00 | 2.83 2.84", "O12 | -6.50 -1.17 1.91 | -0.09 -0.04 0.00 | 0.31 0.00 | -1.32 -1.54", "Hf3 | -6.51 -3.31 1.48 | -0.02 0.04 0.01 | 0.00 0.00 | 2.85 2.85", "O13 | -7.76 0.01 -1.94 | -0.01 -0.01 0.00 | 0.00 0.00 | -1.54 -1.54"]}, "curves_in_HSE06": {"columns": "x | Q in u½Å | the cell's energy in eV above its own minimum, of La_Hf(0) | of La_Hf(-1). Brackets mark a point that the curve leaves out, as one charge's electrons are changing their state there or before it, and a dash one that wasn't obtained.", "points": ["-1.20 | -4.55 | 2.646 | 8.384", "-0.93 | -3.53 | 1.438 | 6.073", "-0.65 | -2.47 | 0.633 | 4.180", "-0.39 | -1.46 | 0.201 | 2.813", "0.00 | 0.00 | 0.000 | 1.404", "0.25 | 0.95 | 0.063 | 0.784", "0.50 | 1.89 | 0.208 | 0.352", "0.75 | 2.84 | (0.323) | 0.091", "1.00 | 3.78 | (0.325) | 0.000", "1.31 | 4.97 | (0.474) | 0.166", "1.58 | 5.99 | (0.925) | 0.643", "1.83 | 6.92 | (1.703) | 1.451", "2.06 | 7.78 | (2.878) | 2.659"]}, "host_crystal": {"primitive_cell_Å": ["3.2906 3.2906 2.9854", "-3.2906 -3.2906 2.9854", "3.2906 -3.2906 -2.9854"], "supercell_matrix": [[3, 1, 1], [-1, 0, 2], [-2, -3, -2]], "nearest_image_Å": 13.7, "means_over_directions_in_r²SCAN": {"optical_permittivity": 3.72, "static_permittivity": 11.6, "mean_longitudinal_optical_phonon_meV": 95}, "masses_of_one_band_and_valley_in_HSE06": {"electron": {"density_of_states": 6.1, "harmonic_mean": 2.6}, "hole": {"density_of_states": 3.6, "harmonic_mean": 2.3}}}, "notes_on_the_results": {"notes_with_values_in_HSE06_unless_they_name_another_method": ["In DD-r²SCAN and HISS the carrier changes its orbital on the defect between the minima. The curves keep to one orbital, so barriers beyond that change are less sure.", "In r²SCAN La_Hf(0) has a partly filled level, so its values are less sure.", "In r²SCAN an atom ended over 0.25 Å from its start, so the values are for another structure than HSE06's.", "In r²SCAN the carrier moves to other atoms on the way to the conduction band, and the curves follow it. Its first orbital might give a lower barrier."]}, "run_times": ["HSE06 relaxation and search for lower electronic states in our DFT code, 3 runs (180 atoms): 29 to 38 s each on one H100.", "HSE06 in our DFT code: both charges' relaxations, the points of both curves, and the searches for lower electronic states (180 atoms): 280 s on one H100.", "HSE06 relaxation of the perfect supercell, and band edges in the primitive cell, in our DFT code (180 atoms): 23 s on one H200.", "HSE06 electron–phonon couplings with the band edges in our DFT code (180 atoms): 260 s on one H100.", "DD-r²SCAN in our DFT code: both charges' relaxations, the points of both curves, and the searches for lower electronic states (180 atoms): 453 s on one H100.", "DD-r²SCAN relaxation of the perfect supercell, and band edges in the primitive cell, in our DFT code (180 atoms): 21 s on one H200.", "HISS in our DFT code: both charges' relaxations, the points of both curves, and the searches for lower electronic states (180 atoms): 370 s on one H100.", "HISS relaxation of the perfect supercell, and band edges in the primitive cell, in our DFT code (180 atoms): 57 s on one H200.", "r²SCAN in our DFT code: both charges' relaxations, the points of both curves, and the searches for lower electronic states (180 atoms): 945 s on 32 vCPUs (AMD EPYC).", "r²SCAN relaxation of the perfect supercell, and band edges in the primitive cell, in our DFT code (180 atoms): 29 s on 32 vCPUs (AMD EPYC)."]}